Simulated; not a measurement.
{"formula": "La2FeCo3Si4", "space_group": "P-4m2", "property": "orbital make-up of the electronic states", "method": {"name": "r²SCAN, with Löwdin's projections of the states", "program": "our DFT code", "known_error": "In our tests on 61 crystals, our DFT code and VASP agreed within 0.05 eV on a centre and 1 point on a share nine times in ten, but another choice of orbitals often changes a share by 10 to 60% of itself, and typically moves a centre by 0.1 eV, or by 0.3 for an early metal's d and 0.7 for a metal's p."}, "notes": ["Our DFT code projects the states on free atoms' orbitals, made orthogonal by Löwdin's method, and our own script averages over energy, so counts and shares are approximate.", "A shell's centre is the mean energy of the middle 80% of its filled states, over all its element's atoms, and its marks are the means around their 10% and 90% points. Its count includes its share of the bonds, so a formally empty shell has one too.", "Energies are from the Fermi level, and states are counted down to −12 eV, or −17 for La 5d and Si 3p. A shell may have gaps between its marks, so its centre is a mean and needn't be a level. Weight in a distant band can pull a mark far out, and the centre too.", "Densities of states are of both spins, and are converged to about 5%, except beside narrow peaks and in dips. Those at the Fermi level are averaged over about 0.1 eV, so beside a steep edge they take in its tail.", "The rest of the states lies in shells that aren't named, such as most elements' outer s, or in no orbital, as between the atoms. Most metals' empty p shells aren't projected on, so their neighbours' counts and shares take in part of that weight.", "The d shell of La is wide enough to take in part of the neighbours' states, so its weight in the filled states and at the Fermi level can be too high.", "The f shell of La is empty in the free atom, so its count is mixed in from other states, and its weight in the filled states and at the Fermi level depends much on the projection.", "The remaining notes are on the crystal's structure and ground state.", "r²SCAN puts the magnetic metals Cr, Fe and Co too low in energy beside many of their compounds, so one that has been made can seem unstable, most of all where that element is among its competing phases.", "r²SCAN can give a metal moments that are too large, or that the real one lacks, and can choose the wrong order."], "caution": "The crystal's structure or ground state is in some doubt; see the notes after the results.", "structure": {"cell": {"a": 4.047, "c": 10.016}, "sites": [["La", "2g", 0, 0.5, 0.2526], ["Fe", "1a", 0, 0, 0], ["Co", "1b", 0.5, 0.5, 0], ["Co", "1c", 0.5, 0.5, 0.5], ["Co", "1d", 0, 0, 0.5], ["Si", "2g", 0, 0.5, 0.6082], ["Si", "2g", 0, 0.5, 0.888]], "relaxed_in": "r²SCAN", "starting_structure": "a guess, made by putting other elements into another crystal's structure, and relaxing or resizing it with learned potentials"}, "values": {"filled_shells": {"La 5d": {"electrons_per_atom": 2.3, "centre_eV": -2.87, "lower_mark_eV": -8.1, "upper_mark_eV": -0.4}, "La 4f": {"electrons_per_atom": 0.2, "centre_eV": -2.0, "lower_mark_eV": -5.4, "upper_mark_eV": -0.3}, "Fe 3d": {"electrons_per_atom": 6.9, "centre_eV": -2.21, "lower_mark_eV": -4.0, "upper_mark_eV": -0.6}, "Co 3d": {"electrons_per_atom": 7.9, "centre_eV": -2.09, "lower_mark_eV": -3.7, "upper_mark_eV": -0.8}, "Si 3p": {"electrons_per_atom": 3.0, "centre_eV": -3.23, "lower_mark_eV": -6.4, "upper_mark_eV": -1.1}}, "states_at_the_fermi_level_per_eV_per_atom": 0.55, "mean_states_per_eV_per_atom_in_ranges_from_the_fermi_level": {"−1.5 to 0 eV": 0.94, "−0.3 to 0 eV": 0.57, "0 to 0.3 eV": 0.54, "0 to 1.5 eV": 0.58}, "shares_at_the_fermi_level_percent": {"Co 3d": 32, "La 5d": 23, "Si 3p": 17, "Fe 3d": 16, "La 4f": 2, "the rest": 9}, "states_at_the_fermi_level_per_eV_per_atom_of_its_element": {"La 5d": 0.64, "La 4f": 0.06, "Fe 3d": 0.89, "Co 3d": 0.59, "Si 3p": 0.24}}, "ground_state": {"method": "r²SCAN", "program": "our DFT code", "energy_above_hull_meV_per_atom": 18, "magnetic_order": "antiferromagnetic", "kind_of_order_is_decided_in_this_method": false}, "notes_on_the_results": {"notes": ["Within 1.5 eV of the Fermi level the density of states, per eV and atom and averaged over about 0.1 eV, is highest (1.52) at the lower end of that range. Within 1.5 eV of the Fermi level it is lowest (0.35) at +1.45 eV.", "The remaining notes are on the crystal's structure and ground state.", "The magnetic order is undecided, since the lowest states are too close to rank with confidence.", "In its magnetic order, a distortion strains the crystal by up to 0.8%, which is averaged out in the structure that is given."]}, "run_times": {"this_property": ["Our DFT code, r²SCAN single point with density of states (20 atoms, 144 k-points, 1,008-point k-mesh for the density of states, spin-polarised): 6.8 min on 16 vCPUs (AMD EPYC)."]}}